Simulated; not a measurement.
{"series": "Ir(acac)(CO)2* + O* → Ir(acac)(CO)* + CO2* (acac is acetylacetonate, C5H7O2), on the clean faces of conductors", "what_changes": "the face", "about": "These values are gathered from the members' own records, and the series may have further members that aren't given here. A pair of members is compared in the methods that have both. The methods disagree on it if two put it in opposite orders, each by more than any stated margin, and it's otherwise too close to tell if one is within that margin. Signs are counted likewise. A percentage is null where the mean size is within the margin. Agreement between methods doesn't show that they're right.", "quantities": [{"quantity": "the reaction's energy, in eV", "methods_and_checks": ["Plane-wave PAW DFT. rev-vdW-DF2 made the structures and vibrations, from starts that learned potentials proposed, and r²SCAN+rVV10, optB88-vdW and RPBE are single points on those structures. optB88-vdW is close kin to rev-vdW-DF2, so their agreement shows little, and RPBE has no dispersion, so it binds large fragments too weakly. A star marks what is adsorbed. Each fragment is alone in its cell on a clean face, where a film that grows is crowded and rough. Energies are electronic, with no zero-point energy unless they say so. Against 9 binding energies of H, O and small molecules on Ru, Rh and Ir, derived from measurements, the mean absolute error was 0.33 eV (29% of the mean size) in rev-vdW-DF2, 0.49 (43%) in r²SCAN+rVV10, 0.33 (29%) in optB88-vdW and 0.29 (25%) in RPBE. In rev-vdW-DF2, all of them were too strong. RPBE's error is mostly that of NH₃ and two alkanes, which it binds too weakly or not at all. In rev-vdW-DF2, 7 differences between them of over 0.2 eV (0.61 on average) were 25% off, and 100% had the right sign. So rev-vdW-DF2 missed our pass mark (0.2 eV and 25%, with differences under 50% off and 85% right in sign). Trends between faces are barely tested. No measured case had a halogen, a precursor or a large ligand, or was on Mo or a compound. In all 26 whole reactions that were checked against tabulated enthalpies (of metal halides, carbonyls and RuO₄), all four methods put the way from the gaseous precursor to the film too far uphill, by a mean 1.6 to 1.9 eV a molecule (47% to 57% of the mean size). Their spread doesn't show this error, and how it's shared among the steps is unknown."], "members": [{"member": "Ir(100)", "rev-vdW-DF2": 0.13, "r²SCAN+rVV10": -0.02, "optB88-vdW": 0.27, "RPBE": 0.42}, {"member": "Ir(111)", "rev-vdW-DF2": 0.73, "r²SCAN+rVV10": 0.92, "optB88-vdW": 0.68, "RPBE": 0.02}, {"member": "Ir(211)", "rev-vdW-DF2": 0.69, "r²SCAN+rVV10": 0.77, "optB88-vdW": 0.72, "RPBE": 0.54}], "agreement": {"margin": 0.05, "all methods but RPBE": {"on_each_member's_sign": {"agree": 2, "disagree": 0, "too_close_to_tell": 1}, "on_each_pair's_order": {"agree": 2, "disagree": 0, "too_close_to_tell": 1}}, "all methods": {"on_each_member's_sign": {"agree": 1, "disagree": 0, "too_close_to_tell": 2}, "on_each_pair's_order": {"agree": 1, "disagree": 2}}, "r²SCAN+rVV10 against rev-vdW-DF2": {"on_each_member's_sign": {"agree": 2, "disagree": 0, "too_close_to_tell": 1}, "on_each_pair's_order": {"agree": 2, "disagree": 0, "too_close_to_tell": 1}, "mean_difference": 0.04, "mean_absolute_difference_as_percent_of_the_mean_size": 27.1, "mean_absolute_difference_in_changes_between_members_as_percent_of_their_mean_size": 56.7}, "optB88-vdW against rev-vdW-DF2": {"on_each_member's_sign": {"agree": 3, "disagree": 0}, "on_each_pair's_order": {"agree": 2, "disagree": 0, "too_close_to_tell": 1}, "mean_difference": 0.04, "mean_absolute_difference_as_percent_of_the_mean_size": 14.2, "mean_absolute_difference_in_changes_between_members_as_percent_of_their_mean_size": 31.7}, "RPBE against rev-vdW-DF2": {"on_each_member's_sign": {"agree": 2, "disagree": 0, "too_close_to_tell": 1}, "on_each_pair's_order": {"agree": 1, "disagree": 1, "too_close_to_tell": 1}, "mean_difference": -0.19, "mean_absolute_difference_as_percent_of_the_mean_size": 74.2, "mean_absolute_difference_in_changes_between_members_as_percent_of_their_mean_size": 166.7}}}, {"quantity": "the barrier, as the rise from the reactants to the highest of them, the top and the products, in eV", "methods_and_checks": ["Plane-wave PAW DFT. rev-vdW-DF2 made the structures and vibrations, from starts that learned potentials proposed, and r²SCAN+rVV10, optB88-vdW and RPBE are single points on those structures. optB88-vdW is close kin to rev-vdW-DF2, so their agreement shows little, and RPBE has no dispersion, so it binds large fragments too weakly. A star marks what is adsorbed. Each fragment is alone in its cell on a clean face, where a film that grows is crowded and rough. Energies are electronic, with no zero-point energy unless they say so. Against 15 barriers of small molecules on Ru, Rh, Ir and NiAl, derived from measurements (three are those of functionals that match molecular beams, one of them RPBE), the mean absolute error was 0.41 eV (46% of the mean size) in rev-vdW-DF2, 0.50 (55%) in r²SCAN+rVV10, 0.35 (39%) in optB88-vdW and 0.16 (18%) in RPBE. On average rev-vdW-DF2 put the 7 from the gas 0.56 eV (77%) too low, the 5 splittings on the surface 0.29 eV (31%) too low and the 3 recombinations 0.28 eV (22%) too high. In rev-vdW-DF2, 29 differences between them of over 0.2 eV (0.87 on average) were 58% off, and 86% had the right sign. So rev-vdW-DF2 missed our pass mark (0.2 eV and 25%, with differences under 50% off and 85% right in sign). RPBE met it. Trends between faces are barely tested. No measured case had a halogen, a precursor or a large ligand, or was on Mo or a silicide. In all 26 whole reactions that were checked against tabulated enthalpies (of metal halides, carbonyls and RuO₄), all four methods put the way from the gaseous precursor to the film too far uphill, by a mean 1.6 to 1.9 eV a molecule (47% to 57% of the mean size). Their spread doesn't show this error, and how it's shared among the steps is unknown."], "members": [{"member": "Ir(100)", "note": "On the lowest proposed path DFT couldn't converge this step's saddle, so the barrier is only an estimate, which may be too high or too low.", "rev-vdW-DF2": 1.15, "r²SCAN+rVV10": 1.15, "optB88-vdW": 1.17, "RPBE": 1.23}, {"member": "Ir(111)", "r²SCAN+rVV10": 1.59, "optB88-vdW": 1.56, "RPBE": 2.08}, {"member": "Ir(211)", "note": "On the lowest proposed path DFT couldn't converge this step's saddle, so the barrier is only an estimate, which may be too high or too low.", "rev-vdW-DF2": 1.84, "r²SCAN+rVV10": 1.99, "optB88-vdW": 1.84, "RPBE": 1.97}]}]}